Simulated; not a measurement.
{"series": "Responses to fields and strains: ZrO2 with 1 X on cation sites, 1 anion vacancy and 1 uncompensated anion vacancy, in a cell of 32 formula units, stress-free", "what_changes": "the element X", "about": "These values are gathered from the members' own records, and the series may have further members that aren't given here. A pair of members is compared in the methods that have both. The methods disagree on it if two put it in opposite orders, each by more than any stated margin, and it's otherwise too close to tell if one is within that margin. Signs are counted likewise. A percentage is null where the mean size is within the margin. Agreement between methods doesn't show that they're right.", "quantities": [{"quantity": "the polar phase's mean static permittivity", "methods_and_checks": ["DFT, for one domain at 0 K, from structures that the learned potential PET-MAD proposed. Each functional has its own relaxations. Against measurements, the static permittivity of stress-free cells in r²SCAN+rVV10 had errors of −31 to +145% (8 values) in HfO2 and its alloys and −11 to +27% (6 values) in ZrO2 and its alloys."], "members": [{"member": "Mg", "r²SCAN+rVV10": 25.3, "r²SCAN": 26.0, "PBEsol": 26.6, "LDA": 25.1, "HSE06": 25.0}, {"member": "Ca", "r²SCAN+rVV10": 25.5, "r²SCAN": 26.2, "PBEsol": 26.9, "LDA": 25.4, "HSE06": 25.2}, {"member": "Sr", "r²SCAN+rVV10": 25.5, "r²SCAN": 26.3, "PBEsol": 27.0, "LDA": 25.3, "HSE06": 25.3}], "agreement": {"margin": 0.3, "all methods": {"on_each_member's_sign": {"agree": 3, "disagree": 0}, "on_each_pair's_order": {"agree": 0, "disagree": 0, "too_close_to_tell": 3}}, "r²SCAN against r²SCAN+rVV10": {"on_each_member's_sign": {"agree": 3, "disagree": 0}, "on_each_pair's_order": {"agree": 0, "disagree": 0, "too_close_to_tell": 3}, "mean_difference": 0.733, "mean_absolute_difference_as_percent_of_the_mean_size": 2.9, "mean_absolute_difference_in_changes_between_members_as_percent_of_their_mean_size": null}, "PBEsol against r²SCAN+rVV10": {"on_each_member's_sign": {"agree": 3, "disagree": 0}, "on_each_pair's_order": {"agree": 0, "disagree": 0, "too_close_to_tell": 3}, "mean_difference": 1.4, "mean_absolute_difference_as_percent_of_the_mean_size": 5.5, "mean_absolute_difference_in_changes_between_members_as_percent_of_their_mean_size": null}, "LDA against r²SCAN+rVV10": {"on_each_member's_sign": {"agree": 3, "disagree": 0}, "on_each_pair's_order": {"agree": 0, "disagree": 0, "too_close_to_tell": 3}, "mean_difference": -0.167, "mean_absolute_difference_as_percent_of_the_mean_size": 0.7, "mean_absolute_difference_in_changes_between_members_as_percent_of_their_mean_size": null}, "HSE06 against r²SCAN+rVV10": {"on_each_member's_sign": {"agree": 3, "disagree": 0}, "on_each_pair's_order": {"agree": 0, "disagree": 0, "too_close_to_tell": 3}, "mean_difference": -0.267, "mean_absolute_difference_as_percent_of_the_mean_size": 1.0, "mean_absolute_difference_in_changes_between_members_as_percent_of_their_mean_size": null}}}, {"quantity": "the polar phase's e33, in C/m²", "methods_and_checks": ["DFT, for one domain at 0 K, from structures that the learned potential PET-MAD proposed. Each functional has its own relaxations. Signs are for an axis along the polarisation, as counted from the fluorite structure. This quantity wasn't checked against measurements in HfO2 or ZrO2."], "members": [{"member": "Mg", "r²SCAN+rVV10": -1.65, "r²SCAN": -1.46, "PBEsol": -1.56, "LDA": -1.83, "HSE06": -1.36}, {"member": "Ca", "r²SCAN+rVV10": -1.63, "r²SCAN": -1.39, "PBEsol": -1.52, "LDA": -1.79, "HSE06": -1.25}, {"member": "Sr", "r²SCAN+rVV10": -1.71, "r²SCAN": -1.48, "PBEsol": -1.59, "LDA": -1.86, "HSE06": -1.35}], "agreement": {"margin": 0.015, "all methods": {"on_each_member's_sign": {"agree": 3, "disagree": 0}, "on_each_pair's_order": {"agree": 2, "disagree": 0, "too_close_to_tell": 1}}, "r²SCAN against r²SCAN+rVV10": {"on_each_member's_sign": {"agree": 3, "disagree": 0}, "on_each_pair's_order": {"agree": 3, "disagree": 0}, "mean_difference": 0.22, "mean_absolute_difference_as_percent_of_the_mean_size": 13.2, "mean_absolute_difference_in_changes_between_members_as_percent_of_their_mean_size": 62.5}, "PBEsol against r²SCAN+rVV10": {"on_each_member's_sign": {"agree": 3, "disagree": 0}, "on_each_pair's_order": {"agree": 3, "disagree": 0}, "mean_difference": 0.107, "mean_absolute_difference_as_percent_of_the_mean_size": 6.4, "mean_absolute_difference_in_changes_between_members_as_percent_of_their_mean_size": 37.5}, "LDA against r²SCAN+rVV10": {"on_each_member's_sign": {"agree": 3, "disagree": 0}, "on_each_pair's_order": {"agree": 3, "disagree": 0}, "mean_difference": -0.163, "mean_absolute_difference_as_percent_of_the_mean_size": 9.8, "mean_absolute_difference_in_changes_between_members_as_percent_of_their_mean_size": 37.5}, "HSE06 against r²SCAN+rVV10": {"on_each_member's_sign": {"agree": 3, "disagree": 0}, "on_each_pair's_order": {"agree": 2, "disagree": 0, "too_close_to_tell": 1}, "mean_difference": 0.343, "mean_absolute_difference_as_percent_of_the_mean_size": 20.6, "mean_absolute_difference_in_changes_between_members_as_percent_of_their_mean_size": 112.5}}}, {"quantity": "the polar phase's d33 with its plane clamped, in pm/V", "methods_and_checks": ["DFT, for one domain at 0 K, from structures that the learned potential PET-MAD proposed. Each functional has its own relaxations. Signs are for an axis along the polarisation, as counted from the fluorite structure. This quantity wasn't checked against measurements in HfO2 or ZrO2."], "members": [{"member": "Mg", "r²SCAN+rVV10": -4.54, "r²SCAN": -3.98, "PBEsol": -4.44, "LDA": -5.06, "HSE06": -3.56}, {"member": "Ca", "r²SCAN+rVV10": -4.51, "r²SCAN": -3.78, "PBEsol": -4.32, "LDA": -4.95, "HSE06": -3.25}, {"member": "Sr", "r²SCAN+rVV10": -4.88, "r²SCAN": -4.15, "PBEsol": -4.67, "LDA": -5.33, "HSE06": -3.62}], "agreement": {"margin": 0.05, "all methods": {"on_each_member's_sign": {"agree": 3, "disagree": 0}, "on_each_pair's_order": {"agree": 2, "disagree": 0, "too_close_to_tell": 1}}, "r²SCAN against r²SCAN+rVV10": {"on_each_member's_sign": {"agree": 3, "disagree": 0}, "on_each_pair's_order": {"agree": 2, "disagree": 0, "too_close_to_tell": 1}, "mean_difference": 0.673, "mean_absolute_difference_as_percent_of_the_mean_size": 14.5, "mean_absolute_difference_in_changes_between_members_as_percent_of_their_mean_size": 45.9}, "PBEsol against r²SCAN+rVV10": {"on_each_member's_sign": {"agree": 3, "disagree": 0}, "on_each_pair's_order": {"agree": 2, "disagree": 0, "too_close_to_tell": 1}, "mean_difference": 0.167, "mean_absolute_difference_as_percent_of_the_mean_size": 3.6, "mean_absolute_difference_in_changes_between_members_as_percent_of_their_mean_size": 29.7}, "LDA against r²SCAN+rVV10": {"on_each_member's_sign": {"agree": 3, "disagree": 0}, "on_each_pair's_order": {"agree": 2, "disagree": 0, "too_close_to_tell": 1}, "mean_difference": -0.47, "mean_absolute_difference_as_percent_of_the_mean_size": 10.1, "mean_absolute_difference_in_changes_between_members_as_percent_of_their_mean_size": 21.6}, "HSE06 against r²SCAN+rVV10": {"on_each_member's_sign": {"agree": 3, "disagree": 0}, "on_each_pair's_order": {"agree": 2, "disagree": 0, "too_close_to_tell": 1}, "mean_difference": 1.17, "mean_absolute_difference_as_percent_of_the_mean_size": 25.1, "mean_absolute_difference_in_changes_between_members_as_percent_of_their_mean_size": 75.7}}}, {"quantity": "the tetragonal phase's mean static permittivity", "methods_and_checks": ["DFT, for one domain at 0 K, from structures that the learned potential PET-MAD proposed. Each functional has its own relaxations. Against measurements, the static permittivity of stress-free cells in r²SCAN+rVV10 had errors of −31 to +145% (8 values) in HfO2 and its alloys and −11 to +27% (6 values) in ZrO2 and its alloys."], "members": [{"member": "Mg", "r²SCAN+rVV10": 44.6, "r²SCAN": 50.6, "PBEsol": 48.0, "LDA": 39.1, "HSE06": 47.6}, {"member": "Ca", "r²SCAN+rVV10": 46.3, "r²SCAN": 53.1, "PBEsol": 50.3, "LDA": 39.4, "HSE06": 50.5}, {"member": "Sr", "r²SCAN+rVV10": 50.5, "r²SCAN": 58.6, "PBEsol": 57.2, "LDA": 41.6, "HSE06": 61.5}], "agreement": {"margin": 0.4, "all methods": {"on_each_member's_sign": {"agree": 3, "disagree": 0}, "on_each_pair's_order": {"agree": 2, "disagree": 0, "too_close_to_tell": 1}}, "r²SCAN against r²SCAN+rVV10": {"on_each_member's_sign": {"agree": 3, "disagree": 0}, "on_each_pair's_order": {"agree": 3, "disagree": 0}, "mean_difference": 6.97, "mean_absolute_difference_as_percent_of_the_mean_size": 14.8, "mean_absolute_difference_in_changes_between_members_as_percent_of_their_mean_size": 35.6}, "PBEsol against r²SCAN+rVV10": {"on_each_member's_sign": {"agree": 3, "disagree": 0}, "on_each_pair's_order": {"agree": 3, "disagree": 0}, "mean_difference": 4.7, "mean_absolute_difference_as_percent_of_the_mean_size": 10.0, "mean_absolute_difference_in_changes_between_members_as_percent_of_their_mean_size": 55.9}, "LDA against r²SCAN+rVV10": {"on_each_member's_sign": {"agree": 3, "disagree": 0}, "on_each_pair's_order": {"agree": 2, "disagree": 0, "too_close_to_tell": 1}, "mean_difference": -7.1, "mean_absolute_difference_as_percent_of_the_mean_size": 15.1, "mean_absolute_difference_in_changes_between_members_as_percent_of_their_mean_size": 57.6}, "HSE06 against r²SCAN+rVV10": {"on_each_member's_sign": {"agree": 3, "disagree": 0}, "on_each_pair's_order": {"agree": 3, "disagree": 0}, "mean_difference": 6.07, "mean_absolute_difference_as_percent_of_the_mean_size": 12.9, "mean_absolute_difference_in_changes_between_members_as_percent_of_their_mean_size": 135.6}}}, {"quantity": "the monoclinic phase's mean static permittivity", "methods_and_checks": ["DFT, for one domain at 0 K, from structures that the learned potential PET-MAD proposed. Each functional has its own relaxations. Against measurements, the static permittivity of stress-free cells in r²SCAN+rVV10 had errors of −31 to +145% (8 values) in HfO2 and its alloys and −11 to +27% (6 values) in ZrO2 and its alloys."], "members": [{"member": "Mg", "r²SCAN+rVV10": 19.3, "r²SCAN": 19.6, "PBEsol": 20.2, "LDA": 19.1, "HSE06": 18.9}, {"member": "Ca", "r²SCAN+rVV10": 19.7, "r²SCAN": 20.0, "PBEsol": 20.6, "LDA": 19.4, "HSE06": 19.2}, {"member": "Sr", "r²SCAN+rVV10": 20.0, "r²SCAN": 20.3, "PBEsol": 20.9, "LDA": 19.7, "HSE06": 19.5}], "agreement": {"margin": 0.2, "all methods": {"on_each_member's_sign": {"agree": 3, "disagree": 0}, "on_each_pair's_order": {"agree": 3, "disagree": 0}}, "r²SCAN against r²SCAN+rVV10": {"on_each_member's_sign": {"agree": 3, "disagree": 0}, "on_each_pair's_order": {"agree": 3, "disagree": 0}, "mean_difference": 0.3, "mean_absolute_difference_as_percent_of_the_mean_size": 1.5, "mean_absolute_difference_in_changes_between_members_as_percent_of_their_mean_size": 0.0}, "PBEsol against r²SCAN+rVV10": {"on_each_member's_sign": {"agree": 3, "disagree": 0}, "on_each_pair's_order": {"agree": 3, "disagree": 0}, "mean_difference": 0.9, "mean_absolute_difference_as_percent_of_the_mean_size": 4.6, "mean_absolute_difference_in_changes_between_members_as_percent_of_their_mean_size": 0.0}, "LDA against r²SCAN+rVV10": {"on_each_member's_sign": {"agree": 3, "disagree": 0}, "on_each_pair's_order": {"agree": 3, "disagree": 0}, "mean_difference": -0.267, "mean_absolute_difference_as_percent_of_the_mean_size": 1.4, "mean_absolute_difference_in_changes_between_members_as_percent_of_their_mean_size": 14.3}, "HSE06 against r²SCAN+rVV10": {"on_each_member's_sign": {"agree": 3, "disagree": 0}, "on_each_pair's_order": {"agree": 3, "disagree": 0}, "mean_difference": -0.467, "mean_absolute_difference_as_percent_of_the_mean_size": 2.4, "mean_absolute_difference_in_changes_between_members_as_percent_of_their_mean_size": 14.3}}}]}